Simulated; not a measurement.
{"fragment": "Cl2", "formula": "Cl2", "face": "hexagonal MoSi₂(10-11)", "about": "Part of a network of reactions for the thermal atomic layer deposition of MoSi2 on itself. The slab was cut from the crystal at rev-vdW-DF2's lattice (a = 4.612, c = 6.600 Å), and is 6.8 Å thick, with its lowest 45% of atoms held and Si outermost. In rev-vdW-DF2 it had the lowest surface energy, by only 0.7%, of 24 endings of 6 low-index faces that aren't polar, each in its smallest cell, at chemical potentials midway between those of the film's equilibria with its two neighbouring solids. In rev-vdW-DF2's tests of this slab with Cl, CO and an adatom, a finer k-mesh than the energies' moved an energy of adsorption by up to 0.02 eV (1.5%), a wider cell (where the site was the same) by 0.02 eV (1.3%), and more held layers by 0.03 eV (2.0%), where the percentages are of those energies' mean size. The solid MoSi2 of a cycle's reactions is the usual form, against which this one's static energy is +0.028 eV an atom in rev-vdW-DF2. The film is taken to be this form of the crystal, though it may grow in another, or be amorphous.", "method": "Plane-wave PAW DFT. rev-vdW-DF2 made the structures and vibrations, from starts that learned potentials proposed, and r²SCAN+rVV10, optB88-vdW and RPBE are single points on those structures. optB88-vdW is close kin to rev-vdW-DF2, so their agreement shows little, and RPBE has no dispersion, so it binds large fragments too weakly. A star marks what is adsorbed. Each fragment is alone in its cell on a clean face, where a film that grows is crowded and rough. Energies are electronic, with no zero-point energy unless they say so. The slab is Mo18Si42, with its lowest 27 atoms held, in a cell of 1.07 nm² by 22.5 Å, with a dipole correction. Its k-mesh is 2×2 shifted for structures and 3×3 for energies, which are extrapolated from a Gaussian smearing of 0.2 eV. Each energy had a search for lower electronic states. rev-vdW-DF2's also tested for a magnet, and the other methods have spin only where it found one. Free molecules and solids were relaxed in rev-vdW-DF2 too, in cells and meshes of their own, and each method has one cutoff for them and the slab. Atoms count as bonded within 1.22 times the sum of their covalent radii plus 0.1 Å, and hollows of different stacking aren't told apart. Wavenumbers are with the slab held still, so by the reduced mass the stretch of a bond to one of its atoms is too low, by up to about half where that atom is much the lighter.", "search": "The learned potential PET-MAD relaxed 40 starts, which were made by docking it at random sites. Another learned potential relaxed 48 more starts. DFT relaxed 4 of the proposed structures.", "known_errors": ["Against 9 binding energies of H, O and small molecules on Ru, Rh and Ir, derived from measurements, the mean absolute error was 0.33 eV (29% of the mean size) in rev-vdW-DF2, 0.49 (43%) in r²SCAN+rVV10, 0.33 (29%) in optB88-vdW and 0.29 (25%) in RPBE. In rev-vdW-DF2, all of them were too strong. RPBE's error is mostly that of NH₃ and two alkanes, which it binds too weakly or not at all. In rev-vdW-DF2, 7 differences between them of over 0.2 eV (0.61 on average) were 25% off, and 100% had the right sign. So rev-vdW-DF2 missed our pass mark (0.2 eV and 25%, with differences under 50% off and 85% right in sign). Trends between faces are barely tested. No measured case had a halogen, a precursor or a large ligand, or was on Mo or a compound.", "A random 75 early fragments were searched again, about three times as hard and from another seed. In rev-vdW-DF2 that found a state over 0.1 eV lower (3% of a mean formation energy) in 6 of them, by at most 0.8 eV. The larger ones among them had had about 50 to 65 starts on PET-MAD, where later ones have 112."], "first_starts_that_became_something_else_on_PET-MAD": {"2 Cl*": 40}, "outcome": "No minimum was found in which it stays whole. In rev-vdW-DF2 the lowest of its starts relaxed to 2 Cl*.", "run_times": ["a search for a fragment's poses with the learned potential PET-MAD (62 atoms): 110 s on 16 vCPUs (AMD EPYC).", "relaxations with a learned potential, and not DFT (62 atoms): 9 s on one shared H100.", "rev-vdW-DF2 relaxation of a slab, 5 runs (60 to 62 atoms): 35 to 231 s each on 16 vCPUs (AMD EPYC, Intel Xeon).", "rev-vdW-DF2 single point on a slab, with a search for lower electronic states, 2 runs (60 atoms): 17 to 202 s each on 16 vCPUs (AMD EPYC).", "r²SCAN+rVV10 single point on a slab, with a search for lower electronic states (60 atoms): 61 s on 16 vCPUs (AMD EPYC).", "optB88-vdW single point on a slab, with a search for lower electronic states (60 atoms): 101 s on 16 vCPUs (Intel Xeon).", "RPBE single point on a slab, with a search for lower electronic states (60 atoms): 34 s on 16 vCPUs (Intel Xeon)."]}